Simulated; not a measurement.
{"material": "amorphous SiO₂/largely crystalline HfO₂ with an oxide layer of 75% V and 25% Nb", "family": "dipole layers between amorphous silica and largely crystalline hafnia", "design": {"dopant": "V", "codopant": "Nb", "share": 25}, "added_cations_1e14_per_cm2": {"Nb": 1.81, "V": 5.44}, "method": "Learned potentials made this structure. NEP89 quenched the two films, and PET-MAD relaxed them, and then, with every mass set to 25 u, melted the middle of the stack at 5000 K, held it at 3200 K for 4.5 ps, cooled it to 1400 K in 9 ps and then to 100 K, and relaxed it. r²SCAN at 500 eV (PAW, Γ point, dipole correction) then relaxed it for up to 12 steps, towards 0.12 eV/Å. Atoms tagged 0 stayed where the potentials put them, and those tagged 2 moved as one body. The undoped stacks' and crystalline oxides' values were calculated beforehand in the DFT code, with the same PAW files. A threshold shift is the vacuum step of a blank, which is the same stack with a layer of HfO₂, less this stack's.", "check_against_measurements": "This method missed its check: for six elements, differences between mean shifts were 0.32 V off, where 0.25 was allowed and predicting no change gives 0.44. That supports a large change's direction, and not its size. The other quantities are unchecked. No measured shift was compared for Nb. No measured shift was compared for V.", "limits": "There is no silicon channel, gate metal or fixed charge, and the layer was put at the interface by hand. The potentials have no explicit long-range electrostatics. PET-MAD's energies favour large dipoles more than r²SCAN's do, so it probably exaggerates differences between layers. The slab's free faces can set its gap. The melt's height is fixed by an assumed volume for each oxide, which the added thickness mostly repeats.", "note": "This is one small glass. Its step scatters from glass to glass by 0.6 to 1.2 V, depending on the layer, so only the mean of many is a prediction. A state's shares are as the DFT code divides it among the atoms, and another division would give other shares.", "zero_of_the_shifts": "The blank only adds HfO₂ to HfO₂, which should shift nothing, yet its vacuum step lies 0.26 ± 0.05 V from that of the stack with no layer, for an unknown cause. So the zero of these shifts is unsure by about that much, and those from the blank were mostly more negative than the measured ones.", "threshold_shift_of_all_cells_V": {"mean": -0.271, "standard_error": 0.072, "cells": 125, "mean_from_the_stack_with_no_layer": -0.012}, "r2SCAN": {"vacuum_step_hafnia_less_silica_eV": -1.266, "slab_gap_eV": 2.065, "highest_filled_state_shares": {"O": 0.95, "Si": 0.0, "Hf": 0.05, "Nb": 0.0, "V": 0.0}, "lowest_empty_state_shares": {"O": 0.27, "Si": 0.0, "Hf": 0.01, "Nb": 0.01, "V": 0.7}, "threshold_shift_V": -0.359, "largest_force_left_eV_per_angstrom": 0.104, "dopants": {"Nb": {"effective_coordination_number": 5.36, "oxygen_bond_angstrom": 1.969, "share_of_its_oxygens_on_Si": 0.17, "share_of_its_oxygens_on_Hf": 0.5}, "V": {"effective_coordination_number": 4.11, "oxygen_bond_angstrom": 1.742, "share_of_its_oxygens_on_Si": 0.38, "share_of_its_oxygens_on_Hf": 0.38}}, "Si_O_Si_bridges": 43, "oxygens_on_one_Si": 10, "O_O_bonds": 0}, "structure_from_the_learned_potentials": {"cell_angstrom": [10.5, 10.5, 30.0], "elements": "O Si O O O O O O O O O O O Si Si Si O O Si Si O O O O Si Si O Si Si O Si O Si O O O O Si O Si Si O O O Si O O O O O Si O O O O O O O Si O Si O Si O O Si Si Si Si O O O O Hf O O O Hf O O O Hf O O Hf O O Hf Hf O O Hf O O O O Hf O O O O Hf Hf O Hf O Hf Hf O Hf O O O Hf O O Hf O O Hf O O O Hf Hf O Hf O O O O Hf Hf O O Hf O O O O O Hf O O O O Nb O O O O O O O V O V V O O V O V O O O V Nb O O O O", "tags": "1001100011101111001100100000111001101100011111010110100111100001110011001211212221112211222111111221212222212112122211212211211122122112211122211111111111111111111111111111", "positions_angstrom": [[6.396, 9.931, 9.926], [8.002, 7.991, 6.075], [7.133, 3.147, 7.446], [7.872, 6.643, 9.526], [0.944, 5.605, 10.525], [8.863, 3.274, 5.538], [6.727, 7.056, 5.688], [1.797, 2.548, 8.525], [3.372, 6.816, 14.434], [5.111, 5.39, 13.09], [2.675, 7.449, 10.58], [3.029, 1.208, 6.611], [9.485, 8.644, 9.966], [7.323, 10.171, 11.263], [9.8, 2.923, 12.017], [1.744, 6.882, 14.508], [7.755, 9.486, 5.413], [6.931, 1.698, 5.189], [4.953, 4.77, 11.604], [2.618, 8.87, 11.34], [6.109, 5.636, 7.821], [7.339, 0.576, 7.549], [10.47, 2.674, 10.557], [2.779, 5.827, 8.427], [5.842, 5.8, 6.234], [6.678, 1.872, 8.316], [9.803, 2.257, 7.994], [6.895, 0.259, 5.991], [4.953, 9.242, 9.516], [8.52, 5.17, 16.776], [0.237, 5.786, 11.983], [10.271, 7.116, 8.206], [10.006, 3.238, 6.675], [0.232, 1.919, 20.996], [5.471, 3.222, 11.689], [5.298, 10.439, 5.993], [5.948, 5.428, 10.512], [6.81, 2.378, 11.422], [10.113, 4.796, 7.121], [2.876, 5.554, 6.827], [8.895, 7.682, 8.864], [7.076, 2.158, 9.831], [1.187, 5.905, 15.682], [3.858, 9.652, 10.642], [10.256, 9.939, 10.495], [10.358, 1.848, 13.093], [8.03, 8.326, 7.66], [3.466, 4.945, 10.924], [1.516, 6.285, 6.242], [2.421, 1.057, 13.478], [1.055, 1.648, 14.168], [4.183, 9.732, 8.159], [6.637, 0.894, 12.067], [0.881, 2.665, 6.026], [4.234, 6.1, 6.103], [9.38, 6.709, 12.014], [3.042, 8.92, 12.902], [1.078, 9.467, 11.326], [2.489, 5.931, 10.054], [3.01, 3.944, 6.633], [10.464, 6.344, 6.782], [6.355, 4.455, 5.419], [4.367, 0.51, 7.196], [10.32, 4.35, 12.547], [0.387, 0.396, 9.365], [6.29, 6.365, 9.266], [2.219, 2.569, 6.945], [7.271, 3.165, 5.833], [0.387, 1.999, 9.157], [5.326, 7.673, 9.324], [9.401, 7.14, 5.776], [5.075, 1.674, 8.099], [10.436, 1.972, 17.902], [9.124, 10.021, 24.383], [3.897, 9.852, 21.071], [2.27, 9.61, 19.196], [5.623, 8.558, 22.99], [9.214, 5.59, 20.679], [2.124, 0.78, 22.803], [2.124, 3.306, 22.991], [7.374, 0.815, 24.759], [7.131, 8.38, 19.376], [0.56, 4.392, 17.343], [7.593, 7.057, 14.247], [7.373, 7.439, 23.279], [3.872, 6.065, 24.751], [7.398, 4.585, 20.878], [3.923, 3.124, 19.399], [2.124, 10.023, 24.384], [3.875, 8.873, 24.811], [9.122, 0.775, 22.8], [5.588, 0.507, 20.697], [8.778, 0.157, 16.334], [5.543, 1.822, 19.181], [0.401, 9.881, 20.87], [7.337, 1.877, 21.164], [7.247, 3.049, 19.432], [3.874, 0.815, 24.754], [2.124, 8.556, 22.992], [2.245, 7.105, 19.197], [5.624, 6.032, 22.798], [2.167, 5.779, 20.705], [3.873, 2.19, 23.284], [9.123, 3.301, 22.995], [5.624, 4.774, 24.38], [7.37, 3.625, 24.809], [3.872, 7.441, 23.281], [10.125, 9.23, 15.782], [7.372, 8.873, 24.806], [3.872, 8.409, 19.612], [3.891, 1.907, 21.143], [0.375, 3.622, 24.809], [1.266, 2.908, 15.126], [5.624, 10.024, 24.383], [9.125, 8.552, 22.991], [0.371, 6.063, 24.759], [9.013, 0.183, 20.767], [3.848, 7.152, 21.211], [9.127, 6.025, 22.798], [2.156, 0.476, 20.706], [2.118, 6.029, 22.801], [3.874, 3.624, 24.809], [7.804, 2.723, 17.29], [0.561, 8.414, 19.359], [0.373, 7.436, 23.285], [0.323, 7.102, 21.095], [5.651, 5.674, 20.654], [0.433, 8.873, 17.444], [0.374, 8.872, 24.811], [7.373, 6.066, 24.751], [9.22, 3.846, 19.399], [2.123, 4.773, 24.382], [7.372, 2.188, 23.285], [0.457, 4.56, 20.987], [3.906, 4.62, 20.884], [0.374, 2.187, 23.283], [5.623, 3.307, 22.989], [7.23, 9.753, 21.003], [5.653, 4.299, 19.084], [2.132, 1.893, 19.316], [5.626, 0.781, 22.802], [9.124, 4.772, 24.383], [0.371, 0.813, 24.755], [3.32, 2.986, 17.332], [3.488, 4.054, 14.553], [9.929, 6.45, 18.678], [2.353, 4.057, 16.276], [6.108, 5.707, 15.669], [8.303, 1.056, 19.068], [0.798, 0.273, 15.04], [9.374, 8.912, 13.716], [8.92, 0.141, 11.168], [3.595, 9.939, 15.365], [1.25, 6.463, 13.034], [7.546, 6.528, 16.061], [5.484, 7.072, 19.24], [10.113, 5.837, 17.048], [8.407, 7.818, 12.985], [2.113, 4.323, 19.233], [5.53, 9.59, 19.115], [8.872, 1.461, 17.47], [7.241, 7.648, 17.256], [2.482, 9.919, 14.259], [3.725, 5.438, 16.485], [9.482, 7.2, 15.957], [7.519, 7.074, 20.923], [4.4, 5.464, 14.824], [0.579, 3.153, 19.486], [7.248, 8.737, 12.038], [8.186, 3.018, 11.994], [9.05, 9.027, 19.399], [1.343, 8.416, 14.815]]}, "structure_after_r2SCAN": {"cell_angstrom": [10.5, 10.5, 30.0], "elements": "O Si O O O O O O O O O O O Si Si Si O O Si Si O O O O Si Si O Si Si O Si O Si O O O O Si O Si Si O O O Si O O O O O Si O O O O O O O Si O Si O Si O O Si Si Si Si O O O O Hf O O O Hf O O O Hf O O Hf O O Hf Hf O O Hf O O O O Hf O O O O Hf Hf O Hf O Hf Hf O Hf O O O Hf O O Hf O O Hf O O O Hf Hf O Hf O O O O Hf Hf O O Hf O O O O O Hf O O O O Nb O O O O O O O V O V V O O V O V O O O V Nb O O O O", "tags": "1001100011101111001100100000111001101100011111010110100111100001110011001211212221112211222111111221212222212112122211212211211122122112211122211111111111111111111111111111", "positions_angstrom": [[6.378, 9.918, 9.898], [8.002, 7.991, 6.075], [7.133, 3.147, 7.446], [7.862, 6.652, 9.526], [0.941, 5.506, 10.516], [8.863, 3.274, 5.538], [6.727, 7.056, 5.688], [1.797, 2.548, 8.525], [3.404, 6.642, 14.509], [5.044, 5.298, 13.038], [2.619, 7.407, 10.54], [3.029, 1.208, 6.611], [9.506, 8.616, 9.977], [7.322, 10.129, 11.229], [9.792, 2.826, 12.016], [1.782, 6.692, 14.51], [7.755, 9.486, 5.413], [6.931, 1.698, 5.189], [4.937, 4.703, 11.547], [2.601, 8.811, 11.321], [6.109, 5.636, 7.821], [7.339, 0.576, 7.549], [10.455, 2.633, 10.548], [2.779, 5.827, 8.427], [5.842, 5.8, 6.234], [6.678, 1.872, 8.316], [9.803, 2.257, 7.994], [6.895, 0.259, 5.991], [4.938, 9.22, 9.513], [8.511, 4.803, 16.461], [0.249, 5.656, 11.983], [10.271, 7.116, 8.206], [10.006, 3.238, 6.675], [0.084, 1.336, 20.828], [5.46, 3.16, 11.642], [5.298, 10.439, 5.993], [5.951, 5.394, 10.498], [6.809, 2.322, 11.418], [10.113, 4.796, 7.121], [2.876, 5.554, 6.827], [8.895, 7.682, 8.864], [7.094, 2.128, 9.828], [1.202, 5.696, 15.653], [3.834, 9.613, 10.636], [10.265, 9.924, 10.489], [10.33, 1.682, 13.029], [8.03, 8.326, 7.66], [3.46, 4.886, 10.869], [1.516, 6.285, 6.242], [2.394, 0.858, 13.419], [1.024, 1.435, 14.098], [4.183, 9.732, 8.159], [6.63, 0.834, 12.055], [0.881, 2.665, 6.026], [4.234, 6.1, 6.103], [9.368, 6.542, 11.971], [3.049, 8.746, 12.874], [1.08, 9.451, 11.331], [2.468, 5.88, 10.038], [3.01, 3.944, 6.633], [10.464, 6.344, 6.782], [6.355, 4.455, 5.419], [4.367, 0.51, 7.196], [10.355, 4.224, 12.579], [0.398, 0.374, 9.351], [6.286, 6.355, 9.267], [2.219, 2.569, 6.945], [7.271, 3.165, 5.833], [0.389, 1.979, 9.147], [5.307, 7.651, 9.33], [9.401, 7.14, 5.776], [5.075, 1.674, 8.099], [10.327, 1.58, 17.7], [8.985, 9.376, 24.247], [3.769, 9.231, 20.952], [2.17, 9.041, 19.057], [5.484, 7.912, 22.854], [9.076, 5.013, 20.553], [1.985, 0.135, 22.667], [1.985, 2.66, 22.856], [7.235, 0.169, 24.623], [6.996, 7.803, 19.264], [0.484, 4.036, 17.136], [7.485, 6.948, 14.132], [7.234, 6.794, 23.144], [3.733, 5.42, 24.615], [7.262, 3.98, 20.777], [3.801, 2.536, 19.254], [1.985, 9.377, 24.248], [3.736, 8.228, 24.675], [8.983, 0.13, 22.664], [5.45, -0.093, 20.558], [8.673, -0.176, 16.108], [5.427, 1.248, 19.06], [0.286, 9.308, 20.747], [7.231, 1.25, 21.019], [7.122, 2.487, 19.323], [3.735, 0.17, 24.619], [1.985, 7.91, 22.856], [2.097, 6.533, 19.065], [5.485, 5.386, 22.662], [2.026, 5.188, 20.56], [3.734, 1.545, 23.148], [8.984, 2.655, 22.859], [5.485, 4.129, 24.244], [7.232, 2.98, 24.674], [3.733, 6.796, 23.145], [10.102, 8.938, 15.669], [7.234, 8.228, 24.67], [3.748, 7.815, 19.484], [3.752, 1.286, 20.999], [0.236, 2.977, 24.674], [1.26, 2.708, 15.018], [5.486, 9.378, 24.247], [8.986, 7.907, 22.856], [0.232, 5.418, 24.624], [8.869, -0.408, 20.628], [3.716, 6.524, 21.066], [8.988, 5.379, 22.663], [2.047, -0.114, 20.559], [1.979, 5.384, 22.665], [3.735, 2.979, 24.673], [7.626, 2.271, 17.199], [0.432, 7.87, 19.239], [0.234, 6.79, 23.149], [0.181, 6.496, 20.958], [5.513, 5.076, 20.519], [0.224, 8.557, 17.4], [0.235, 8.226, 24.675], [7.234, 5.421, 24.615], [9.091, 3.35, 19.241], [1.984, 4.128, 24.247], [7.234, 1.542, 23.149], [0.328, 3.962, 20.859], [3.756, 4.006, 20.729], [0.235, 1.542, 23.148], [5.484, 2.662, 22.853], [7.082, 9.164, 20.868], [5.53, 3.722, 18.959], [2.007, 1.325, 19.168], [5.487, 0.136, 22.666], [8.985, 4.127, 24.247], [0.232, 0.167, 24.619], [3.266, 2.548, 17.176], [3.473, 3.837, 14.48], [9.814, 5.987, 18.493], [2.366, 3.766, 16.229], [6.112, 5.364, 15.501], [8.258, 0.516, 18.896], [0.755, 0.061, 14.966], [9.39, 8.72, 13.603], [8.908, 0.122, 11.125], [3.633, 9.809, 15.302], [1.27, 6.34, 13.023], [7.554, 6.221, 15.872], [5.371, 6.487, 19.113], [10.084, 5.466, 16.852], [8.368, 7.67, 12.886], [1.96, 3.766, 19.05], [5.391, 9.013, 18.977], [8.746, 1.045, 17.309], [7.205, 7.217, 17.153], [2.491, 9.742, 14.233], [3.73, 5.109, 16.481], [9.438, 6.894, 15.754], [7.388, 6.463, 20.793], [4.398, 5.228, 14.781], [0.443, 2.583, 19.359], [7.263, 8.668, 11.952], [8.178, 2.959, 12.006], [8.913, 8.442, 19.334], [1.394, 8.229, 14.835]]}, "run_times": ["melt and quench of 2 cells with the learned potential PET-MAD, 64 runs (172 atoms): 3,737 to 7,446 s each on 4 vCPUs (AMD EPYC, Intel Xeon).", "r²SCAN relaxation, 128 runs (172 atoms): 113 to 1,363 s each on 16 vCPUs (AMD EPYC, Intel Xeon).", "HSE06 single point, 4 runs (172 atoms): 660 to 1,230 s each on 16 vCPUs (AMD EPYC, Intel Xeon)."]}